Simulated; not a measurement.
{"formula": "Mg2Si", "space_group": "P4/nmm", "property": "orbital make-up of the electronic states", "method": {"name": "r²SCAN, with Löwdin's projections of the states", "program": "our DFT code", "known_error": "In our tests on 61 crystals, our DFT code and VASP agreed within 0.05 eV on a centre and 1 point on a share nine times in ten, but another choice of orbitals often changes a share by 10 to 60% of itself, and typically moves a centre by 0.1 eV, or by 0.3 for an early metal's d and 0.7 for a metal's p."}, "notes": ["Our DFT code projects the states on free atoms' orbitals, made orthogonal by Löwdin's method, and our own script averages over energy, so counts and shares are approximate.", "A shell's centre is the mean energy of the middle 80% of its filled states, over all its element's atoms, and its marks are the means around their 10% and 90% points. Its count includes its share of the bonds, so a formally empty shell has one too.", "Energies are from the Fermi level, and states are counted down to −17 eV. A shell may have gaps between its marks, so its centre is a mean and needn't be a level. Weight in a distant band can pull a mark far out, and the centre too.", "Densities of states are of both spins, and are converged to about 5%, except beside narrow peaks and in dips. Those at the Fermi level are averaged over about 0.1 eV, so beside a steep edge they take in its tail.", "The rest of the states lies in shells that aren't named, such as most elements' outer s, or in no orbital, as between the atoms. Most metals' empty p shells aren't projected on, so their neighbours' counts and shares take in part of that weight."], "structure": {"origin_choice": 2, "cell": {"a": 4.171, "c": 6.874}, "sites": [["Mg", "2a", 0.75, 0.25, 0], ["Mg", "2c", 0.25, 0.25, 0.3582], ["Si", "2c", 0.25, 0.25, 0.7463]], "relaxed_in": "r²SCAN", "starting_structure": "a calculated one from the Materials Project"}, "values": {"filled_shells": {"Si 3p": {"electrons_per_atom": 4.4, "centre_eV": -2.35, "lower_mark_eV": -4.5, "upper_mark_eV": -0.6}}, "states_at_the_fermi_level_per_eV_per_atom": 0.28, "mean_states_per_eV_per_atom_in_ranges_from_the_fermi_level": {"−1.5 to 0 eV": 0.38, "−0.3 to 0 eV": 0.29, "0 to 0.3 eV": 0.22, "0 to 1.5 eV": 0.23}, "shares_at_the_fermi_level_percent": {"Si 3p": 68, "the rest": 32}, "states_at_the_fermi_level_per_eV_per_atom_of_its_element": {"Si 3p": 0.56}}, "ground_state": {"method": "r²SCAN", "program": "our DFT code", "energy_above_hull_meV_per_atom": 128, "magnetic_order": "none"}, "notes_on_the_results": {"notes": ["Within 1.5 eV of the Fermi level the density of states, per eV and atom and averaged over about 0.1 eV, is highest (0.54) at −1.45 eV. Within 1.5 eV of the Fermi level it is lowest (0.17) at +0.40 eV.", "The remaining notes are on the crystal's structure and ground state.", "The crystal lies 128 meV per atom above another structure of this formula, a measured one (COD 1537740) in space group Fm-3m."]}, "run_times": {"this_property": ["Our DFT code, r²SCAN single point with density of states (6 atoms, 405 k-points, 2,560-point k-mesh for the density of states): 20 s on 4 vCPUs (AMD EPYC)."]}}